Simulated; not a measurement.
{"formula": "WS2", "space_group": "R3m", "property": "point defect", "of": {"defect": "S vacancy", "site": ["S", "3a", 0, 0, 0.4168]}, "method": {"name": "DD-RSH-CAM supercell at one k-point, with the atoms held where r²SCAN+rVV10 left them after a search in PBEsol, and corrected for its size", "program": "VASP 6.6.1, with our DFT code for the band gap and the permittivities, and pydefect 0.10.1 for the correction", "known_error": "Seven anion vacancies' levels were 0.2 eV from measured ones on average."}, "notes": ["Charges from +2 to −2 were calculated, in a supercell of 48 atoms whose images lie 9.6 Å apart. There, at one mean-value k-point, away from Γ, VASP relaxed eleven defect structures with PBEsol, and then, with r²SCAN+rVV10, the best at each charge that the defect held. A relaxation stops, often at its first step in the second functional, once it is predicted to gain under 4 meV more in the first or 8 meV in the second, and that gain is counted. One that runs out of steps may have up to 50 meV left. The size correction (after Kumagai and Oba) uses a static permittivity of 5.5 to 13.4 by axis. Of two sites it is on the one that is lowest at a charge of +2, by 0.01 eV in PBEsol. Its other charges were started only there, and on another site its levels may differ.", "The remaining notes are on the crystal's structure and ground state.", "The gap in r²SCAN+rVV10 is typically 20 to 30% too narrow, by our tests.", "With spin–orbit coupling a gap in r²SCAN+rVV10 is usually too narrow, so it needn't be nearer the real one than the gap without."], "structure": {"cell": {"a": 3.172, "c": 18.714}, "sites": [["W", "3a", 0, 0, 0], ["S", "3a", 0, 0, 0.2499], ["S", "3a", 0, 0, 0.4168]], "relaxed_in": "r²SCAN+rVV10", "starting_structure": "a measured one from the Crystallography Open Database"}, "values": {"host_band_gap_eV": 1.63, "stable_charges": [0, -1], "transition_levels": [{"charges": "0/-1", "above_valence_band_eV": 1.12, "below_conduction_band_eV": 0.52}]}, "ground_state": {"method": "r²SCAN+rVV10", "program": "our DFT code", "energy_above_hull_meV_per_atom": 0, "magnetic_order": "none"}, "notes_on_the_results": {"notes": ["VASP then ran DD-RSH-CAM on three of the defect's structures and on the perfect cell, with the atoms held. Those are the states that were stable in r²SCAN or might become so, and the hybrid hasn't tested any other charge. The valence-band top is the perfect cell's highest level, moved by r²SCAN's step from its k-point to the true top, and the gap of 1.6 eV is DD-RSH-CAM's by our DFT code. These values leave out spin–orbit coupling, which narrows the ground state's gap by 0.13 eV. DD-RSH-CAM's share of exact exchange falls from 100% at short range to 9% at long range, which is the inverse of the crystal's electronic permittivity, and is half way between at 0.3 Å. Where a band edge is made of d levels whose shell isn't full, DD-RSH-CAM's gap can be far too wide: by 1 to 3 eV in the monoxides from MnO to NiO (Liu et al., 2020, J. Phys.: Condens. Matter 32, 015502). In our tests it is 0.7 eV too wide in TiO₂, whose shell is empty, and in LiCoO₂, whose cobalt has no moment, it is 6.5 eV where HSE06 gives 4.2.", "As the Fermi level rises through the gap, the defect's charge goes from 0 to −1. (0/−1) lies 1.12 eV above the valence-band top and 0.52 eV below the conduction-band bottom. No positive state was found to be stable in the gap.", "Counting from the valence-band top, the study from r²SCAN+rVV10's energies, in HSE06's gap of 1.6 eV, has (0/−1) at 1.06 eV. That puts (0/−1) 0.55 eV below HSE06's conduction-band bottom.", "At a charge of 0, its 3 nearest W (at first 2.41 Å away) move by under 0.05 Å on average. At a charge of −1, with one unpaired electron and 48% of the atoms' spin on one W, its 3 nearest W (at first 2.41 Å away) move by under 0.05 Å on average."]}, "run_times": {"this_property": ["Our DFT code, r²SCAN DFPT permittivity and Born charges with their ground state (3 atoms, 338 k-points, further k-points of its own for the field's response): 15 s on 4 vCPUs (AMD EPYC).", "Our DFT code, RPA@r²SCAN dielectric matrix at one q-point with its ground state (3 atoms, 16 k-points, 488 empty bands, 150 eV screening cutoff): 4 s on 4 vCPUs (AMD EPYC).", "Our DFT code, DD-RSH-CAM single point (3 atoms, 432 k-points): 16 s on 16 vCPUs (Intel Xeon).", "Our DFT code, DD-RSH-CAM's screened stand-in single point with band energies (3 atoms, 432 k-points, bands at 2 k-points): 18 s on 16 vCPUs (AMD EPYC).", "Our DFT code, r²SCAN single point, 2 runs (3 atoms): 2 s (196 k-points) and 3 s (722 k-points) on 4 vCPUs (AMD EPYC).", "Our DFT code, r²SCAN single point with band energies, 3 runs (3 atoms): from 3 s (196 k-points, bands at 37 k-points) to 4 s (196 k-points, bands at 151 k-points) on 4 vCPUs (AMD EPYC), summing to 10 s.", "Our DFT code, HSE06 single point with band energies (3 atoms, 432 k-points, bands at 2 k-points): 15 s on 16 vCPUs (AMD EPYC).", "Our DFT code, r²SCAN DFPT Γ-point phonons, permittivity and Born charges with their ground state (3 atoms, 338 k-points, further k-points of its own for the field's response): 11 s on 4 vCPUs (AMD EPYC).", "pydefect, finite-size charge corrections, 13 runs: 2 to 3 s each on 4 vCPUs (AMD EPYC), summing to 29 s.", "Its runs, timed or not, include those on the perfect crystal, and the semilocal search for the defect's structures."]}}